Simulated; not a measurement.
{"formula": "Rh5Al2Si", "space_group": "Pbam", "property": "plasma frequency and Fermi velocity", "method": {"name": "r²SCAN", "program": "The DFT code and BoltzTraP2 26.3.1", "known_error": "In our tests on 28 metals, its plasma frequencies missed the measured ones by 13% in the median and were mostly too high, most of all in the magnets Fe and FeSn, at 1.7 and 2.6 times the measured."}, "notes": ["BoltzTraP2 interpolated the bands from 177 irreducible k-points. The sums over the Fermi surface are at 300 K, without spin–orbit coupling. The plasma frequency is Drude's, unscreened. All electrons are taken to have one mean free path λ, which isn't calculated. Correlations that make electrons heavier are left out."], "values": {"plasma_frequency_eV": 2.67, "rms_fermi_velocity_1e5_m_per_s": 3.17, "resistivity_times_mean_free_path_1e-16_ohm_m2": 23.4, "lowest_plasma_frequency_eV": 2.15, "highest_plasma_frequency_eV": 3.45, "resistivity_times_mean_free_path_along_best_axis_1e-16_ohm_m2": 15.0, "resistivity_times_mean_free_path_along_worst_axis_1e-16_ohm_m2": 33.9}, "structure": {"cell": {"a": 5.225, "b": 10.015, "c": 4.053}, "sites": [["Rh", "2a", 0, 0, 0], ["Rh", "4g", 0.1319, 0.2743, 0], ["Rh", "4h", 0.1649, 0.6074, 0.5], ["Al", "4h", 0.1388, 0.8618, 0.5], ["Si", "2c", 0, 0.5, 0]], "relaxed_in": "r²SCAN", "starting_structure": "a calculated one from the Alexandria database"}, "ground_state": {"method": "r²SCAN", "program": "dft", "energy_above_hull_meV_per_atom": 0, "magnetic_order": "none"}, "notes_on_the_results": {"notes": ["The plasma frequency is 3.45 eV along c, 2.21 along b and 2.15 along a, with a root mean square of 2.67. On their own k-mesh, these sums have 0.36 states per eV and atom at the Fermi level.", "The resistivity times λ is 15.0 × 10⁻¹⁶ Ω m² along c, 31.5 along a and 33.9 along b, with a harmonic mean of 23.4."]}, "run_times": {"this_property": ["r²SCAN single point with band energies, 3 runs (16 atoms, 210 k-points): from 12 s (bands at 177 k-points) to 25 s (bands at 320 k-points) on 16 vCPUs (AMD EPYC), summing to 50 s.", "BoltzTraP2, band interpolation and Boltzmann transport, 2 runs (16 atoms, 9 bands): 3 s (177 irreducible k-points) and 4 s (80 irreducible k-points) on 4 vCPUs (AMD EPYC).", "Together these used 14 vCPU-minutes."]}}